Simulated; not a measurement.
{"formula": "CaLaFeSbO6", "space_group": "P1", "property": "magnetic ground state among collinear orders", "method": {"name": "r²SCAN+U (U = 2.5 eV on Fe)", "program": "dft", "known_error": "On oxides and halides with a U in our tests, it told rightly whether a magnet has a net moment or is an antiferromagnet in 158 of 184, missed measured ordered moments by 0.3 μB on average, and gave an order to 10 of 11 that really have none. Its competing phases and elements may have used one too. Put on one zero, their energies agreed within 0.13 meV per atom in nine of ten, but about one magnetic run in fifty ended in another state."}, "notes": ["The moments are spins alone, and a site's is that within a sphere whose radius is about 0.4 of its atom's shortest bond.", "A label such as Fe1 counts that element's sites, in the structure's order.", "The values with spin–orbit coupling rest on a further run, with no atom moved and the spins started along c. All the others leave it out.", "In our tests on oxides, the gap in r²SCAN with a U missed measured ones by 0.5 eV on average, and was about as often too wide as too narrow."], "caution": "Some of these results are doubtful; see the notes after them.", "values": {"magnetic_order": "antiferromagnetic", "kind_of_order_is_decided_in_this_method": true, "net_moment_μB_per_formula_unit": 0.0, "site_moments_μB": {"Fe1": [3.43, -3.43], "Fe2": [3.42, -3.42], "O4": [0.03, -0.03], "O5": [0.03, -0.03], "O9": [0.03, -0.03]}, "with_spin_orbit": {"sizes_of_spin_moments_μB": {"Fe": 3.43}}, "without_it_on_the_same_k_points": {"sizes_of_spin_moments_μB": {"Fe": 3.43}}, "list_of_orders": [{"order": "the ground state's order (spins opposed in all of the Fe1–Fe1 pairs at 5.56 Å, all of the Fe1–Fe2 pairs at 5.58 Å and all at 5.63 Å)", "energy_meV_per_magnetic_atom": -8.9}, {"order": "spins opposed in all of the Fe1–Fe1 pairs at 5.56 Å, half of the Fe1–Fe2 pairs at 5.58 Å and half at 5.63 Å", "energy_meV_per_magnetic_atom": -7.5}, {"order": "spins opposed in all of the Fe1–Fe1 pairs at 5.56 Å, none of the Fe1–Fe2 pairs at 5.58 Å and none at 5.63 Å", "energy_meV_per_magnetic_atom": -6.3}, {"order": "parallel spins", "energy_meV_per_magnetic_atom": 0}]}, "structure": {"cell": {"a": 5.555, "b": 5.691, "c": 8.011, "alpha": 90.35, "beta": 90.38, "gamma": 91.66}, "sites": [["Ca", "1a", 0, 0, 0], ["Ca", "1a", 0.4909, 0.3951, 0.4963], ["La", "1a", 0.0164, 0.903, 0.4952], ["La", "1a", 0.5282, 0.4922, 0.9955], ["Fe", "1a", 0.0116, 0.4474, 0.2477], ["Fe", "1a", 0.5119, 0.9473, 0.7467], ["Sb", "1a", 0.0128, 0.4461, 0.7458], ["Sb", "1a", 0.5088, 0.9494, 0.245], ["O", "1a", 0.1054, 0.411, 0.9843], ["O", "1a", 0.208, 0.1707, 0.6902], ["O", "1a", 0.2272, 0.1438, 0.2922], ["O", "1a", 0.305, 0.6474, 0.6974], ["O", "1a", 0.3141, 0.6569, 0.2977], ["O", "1a", 0.4106, 0.9192, 0.0079], ["O", "1a", 0.5991, 0.9827, 0.4839], ["O", "1a", 0.7108, 0.2373, 0.1976], ["O", "1a", 0.7257, 0.2396, 0.7941], ["O", "1a", 0.7947, 0.7578, 0.1978], ["O", "1a", 0.8252, 0.7278, 0.8039], ["O", "1a", 0.908, 0.4774, 0.5096]], "relaxed_in": "r²SCAN+U (U = 2.5 eV on Fe)", "starting_structure": "a calculated one from the Materials Project"}, "ground_state": {"method": "r²SCAN+U", "program": "dft", "energy_above_hull_meV_per_atom": 21}, "notes_on_the_results": {"notes": ["By their coarse meshes of k-points, the list's energies can be several meV off.", "Spins are opposed in all of the Fe1–Fe1 pairs at 5.56 Å and in all of the Fe2–Fe2 pairs at 5.56 Å. The spins form alternating (110) layers, 3.9 Å apart.", "This is the lowest state found from 17 collinear starts. The list's distances and energies, per Fe, are from rougher runs with fewer k-points, on the structure relaxed from parallel spins. With the full k-points, and relaxed only where that promised a gain, this state lies 8.9 meV per Fe below parallel spins. Relaxing this order promised next to no gain, so its structure is the one to which the parallel start relaxed. The list leaves out further states, from −5.7 up.", "The electrons with a U may settle in several states, and this is the lowest that a search found in this cell."]}}